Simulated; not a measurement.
{"material": "amorphous Sb₂₇Se₇₃", "nominal_atomic_percent": {"Sb": 27.0, "Se": 73.0}, "how_its_cells_were_made": "A learned potential (a NEP) made 4 melts of about 100 atoms. Molecular dynamics on the forces of r²SCAN+rVV10, by our DFT code at Γ and a low cutoff, cooled them from 1200 to 300 K at 14 K/ps, under 0.3 GPa. The same functional and build, without spin, then relaxed each glass's atoms and volume at 0 K. The load was chosen to bring six trial glasses near their measured densities when a learned potential cooled them. So fast a quench leaves more disorder than a real glass has, and keeps some of its melt's bonds. The composition may really crystallise or unmix.", "cell": "Number 4 of 4. One cell's values scatter about the glass's.", "atoms_in_the_cell": {"Sb": 28, "Se": 75}, "structure": {"method": "A quench on DFT's forces, last relaxed in r²SCAN+rVV10 by our DFT code.", "cubic_cell_side_angstrom": 14.696, "positions_angstrom": {"Sb": [[13.87, 1.82, 0.15], [1.62, 1.19, 7.4], [8.26, 14.11, 8.73], [1.18, 6.41, 5.37], [12.62, 1.84, 4.05], [9.96, 13.88, 4.82], [8.83, 11.5, 13.07], [7.99, 10.83, 2.61], [9.89, 7.54, 7.7], [11.7, 11.59, 8.14], [4.63, 11.68, 11.63], [6.53, 0.55, 4.88], [10.15, 7.51, 11.67], [1.83, 12.67, 9.61], [3.78, 0.63, 2.38], [14.33, 5.09, 2.21], [10.24, 0.98, 11.19], [11.54, 11.77, 1.2], [0.03, 3.57, 10.76], [3.15, 2.83, 13.25], [8.54, 3.67, 7.09], [7.29, 3.06, 12.74], [10.05, 7.79, 0.69], [6.21, 6.7, 1.19], [3.05, 7.32, 11.12], [1.77, 12.32, 4.85], [3.8, 4.54, 7.92], [7.42, 6.52, 4.69]], "Se": [[3.61, 10.13, 13.43], [5.91, 12.09, 1.48], [6.56, 0.94, 7.48], [9.44, 9.31, 5.84], [10.93, 4.42, 10.7], [3.9, 3.13, 3.07], [8.18, 2.47, 10.32], [1.09, 7.05, 12.85], [11.22, 2.95, 12.58], [7.76, 11.71, 7.78], [1.38, 8.61, 3.95], [2.24, 5.45, 1.37], [0.04, 8.35, 8.62], [11.14, 9.19, 13.43], [13.78, 3.37, 5.87], [12.87, 9.52, 9.41], [7.55, 12.84, 5.1], [1.38, 4.9, 8.97], [11.38, 1.19, 0.98], [5.11, 7.08, 3.48], [1.08, 0.09, 5.08], [7.73, 5.23, 9.08], [7.69, 9.1, 0.54], [14.33, 10.92, 12.33], [11.88, 13.64, 12.86], [6.17, 5.43, 12.33], [8.81, 0.28, 13.32], [3.31, 6.86, 6.78], [4.18, 12.3, 5.79], [10.11, 5.52, 6.02], [11.39, 10.65, 5.74], [8.94, 10.55, 9.54], [12.38, 3.34, 7.79], [10.38, 3.28, 1.26], [4.97, 3.85, 1.05], [3.25, 2.73, 6.1], [4.84, 8.21, 12.8], [9.2, 12.95, 1.69], [13.83, 7.0, 6.88], [13.79, 8.62, 3.41], [13.6, 13.08, 7.18], [9.07, 6.04, 13.48], [12.39, 6.16, 11.24], [10.8, 9.78, 2.6], [8.88, 1.5, 4.28], [0.1, 2.03, 2.6], [13.57, 4.36, 14.55], [8.29, 5.63, 2.33], [3.41, 14.21, 8.2], [7.21, 13.47, 12.4], [3.47, 10.65, 9.52], [14.2, 13.22, 12.35], [4.71, 10.28, 4.58], [7.33, 7.31, 7.98], [2.06, 7.48, 0.25], [1.57, 1.64, 11.46], [0.57, 11.4, 7.0], [7.03, 2.74, 1.48], [6.25, 0.47, 1.46], [2.46, 0.79, 0.19], [6.52, 4.24, 5.54], [2.83, 13.45, 11.97], [4.14, 4.91, 11.16], [10.48, 14.46, 7.37], [14.33, 10.28, 14.63], [13.44, 7.41, 1.4], [0.11, 13.53, 1.63], [4.26, 10.61, 2.3], [5.19, 1.63, 12.2], [1.25, 11.52, 1.03], [10.64, 12.29, 11.26], [7.66, 9.82, 11.44], [11.47, 4.06, 3.24], [13.1, 12.81, 3.08], [13.35, 1.83, 9.31]]}}, "density": {"method": "The volume that r²SCAN+rVV10 gave in our DFT code, after its own quench.", "known_error": "It wasn't checked against measurements of glasses with Sb or Te.", "g_per_cm3": 4.88}, "thermal_conductivity": {"method": "Calculated by the harmonic theory of Allen and Feldman, in r²SCAN+rVV10 without spin, by our plane-wave PAW DFT code. That relaxed the cell's atoms again at its volume, to 0.003 eV/Å, and found its force constants by perturbation theory, at 300 eV and Γ. They were interpolated to 4×4×4 wavevectors, with the long-ranged forces of the Born charges. A mode's diffusivity sums its couplings to the others by the heat flux, and we gave that sum's delta function a Gaussian's standard deviation of 0.32 meV, which is four spacings of the lower half of the modes. The modes have Bose–Einstein statistics, and the structure is frozen at every temperature. Anharmonicity, the long free paths of sound waves, any electrons' heat and a film's interfaces are left out.", "known_error": "It usually reads low, and it failed its check on changes. For about 35 chalcogenide glasses and films at room temperature, it gave a median of about 0.75 of the measured value, and 0.6 to 1.15 for eight in ten. Most bulk selenides read about 0.7, as did Ge₂Sb₂Te₅, the best-measured film, while one laboratory's films and two Te-rich glasses mostly read high. It followed the changes among bulk Ge–Ga–Se glasses, but among like tellurides it did worse than assuming none. Other temperatures are unchecked, and many such glasses soften or crystallise below 600 K. Those checks were on cells that learned potentials had cooled, and none has tested cells that DFT cooled.", "at_300_k_w_per_m_k": 0.138, "along_x_y_and_z_at_300_k_w_per_m_k": [0.122, 0.146, 0.146], "by_temperature_w_per_m_k": {"100 K": 0.126, "150 K": 0.133, "200 K": 0.136, "250 K": 0.137, "300 K": 0.138, "400 K": 0.139, "500 K": 0.139, "600 K": 0.14}}, "dielectric_response": {"method": "Perturbation theory in r²SCAN+rVV10 by our DFT code, on one shifted k-point, with the ions' part from the harmonic modes at Γ. One soft mode can dominate that part in a cell.", "known_error": "These weren't checked against measurements, and defect levels in a quenched cell's gap can inflate them. In 99 chalcogenide cells the electronic constant was a median 6% above that of a method in VASP, and the static one 9%. In this cell, the program warned that the k-points may be too few for this response.", "electronic_dielectric_constant": 9.7, "static_dielectric_constant": 17.1, "mean_born_charges_e": {"Sb": 2.87, "Se": -1.07}}, "run_times": ["r²SCAN+rVV10 relaxation, perturbation theory with a field and Allen–Feldman sums in our DFT code (103 atoms): 5,884 s on 16 vCPUs (Intel Xeon)."]}